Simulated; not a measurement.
{"material": "amorphous SiO₂/largely crystalline HfO₂ with an oxide layer of 75% Ho and 25% Ba", "family": "dipole layers between amorphous silica and largely crystalline hafnia", "design": {"dopant": "Ba", "codopant": "Ho", "share": 75}, "added_cations_1e14_per_cm2": {"Ba": 1.81, "Ho": 5.44}, "method": "Learned potentials made this structure. NEP89 quenched the two films, and PET-MAD relaxed them, and then, with every mass set to 25 u, melted the middle of the stack at 5000 K, held it at 3200 K for 4.5 ps, cooled it to 1400 K in 9 ps and then to 100 K, and relaxed it. r²SCAN in our DFT code at 500 eV (PAW, Γ point, dipole correction) then relaxed it for up to 12 steps, towards 0.12 eV/Å. Atoms tagged 0 stayed where the potentials put them, and those tagged 2 moved as one body. The undoped stacks' and crystalline oxides' values were calculated beforehand in our DFT code, with the same PAW files. A threshold shift is the vacuum step of a blank, which is the same stack with a layer of HfO₂, less this stack's. The learned potential is poor for open 4f shells, so it melted Y in place of Ho, and only the DFT relaxation tells the two apart. There Ho is trivalent, with its 4f electrons held in the core, so their levels are left out of the gap.", "check_against_measurements": "This method missed its check: for six elements, differences between mean shifts were 0.32 V off, where 0.25 was allowed and predicting no change gives 0.44. That supports a large change's direction, and not its size. The other quantities are unchecked. No measured shift was compared for Ba. No measured shift was compared for Ho.", "limits": "There is no silicon channel, gate metal or fixed charge, and the layer was put at the interface by hand. The potentials have no explicit long-range electrostatics. PET-MAD's energies favour large dipoles more than r²SCAN's do, so it probably exaggerates differences between layers. The slab's free faces can set its gap. The melt's height is fixed by an assumed volume for each oxide, which the added thickness mostly repeats.", "note": "This is one small glass. Its step scatters from glass to glass by 0.6 to 1.2 V, depending on the layer, so only the mean of many is a prediction. A state's shares are as our DFT code divides it among the atoms, and another division would give other shares.", "caution": "Some of these results are doubtful; see the notes after them.", "zero_of_the_shifts": "The blank only adds HfO₂ to HfO₂, which should shift nothing, yet its vacuum step lies 0.26 ± 0.05 V from that of the stack with no layer, for an unknown cause. So the zero of these shifts is unsure by about that much, and those from the blank were mostly more negative than the measured ones.", "threshold_shift_of_all_cells_V": {"mean": -0.553, "standard_error": 0.078, "cells": 128, "mean_from_the_stack_with_no_layer": -0.289}, "r2SCAN": {"vacuum_step_hafnia_less_silica_eV": 1.058, "slab_gap_eV": 3.045, "highest_filled_state_shares": {"Si": 0.0, "O": 0.95, "Hf": 0.05, "Ho": 0.0, "Ba": 0.0}, "lowest_empty_state_shares": {"Si": 0.27, "O": 0.68, "Hf": 0.0, "Ho": 0.03, "Ba": 0.01}, "threshold_shift_V": -2.45, "largest_force_left_eV_per_angstrom": 0.047, "dopants": {"Ba": {"effective_coordination_number": 5.38, "oxygen_bond_angstrom": 2.678, "share_of_its_oxygens_on_Si": 0.5, "share_of_its_oxygens_on_Hf": 0.58}, "Ho": {"effective_coordination_number": 5.5, "oxygen_bond_angstrom": 2.241, "share_of_its_oxygens_on_Si": 0.29, "share_of_its_oxygens_on_Hf": 0.67}}, "Si_O_Si_bridges": 45, "oxygens_on_one_Si": 6, "O_O_bonds": 0}, "structure_from_the_learned_potentials": {"cell_angstrom": [10.5, 10.5, 29.0], "elements": "Si O O O O O O O O O Si Si O Si O O O O O Si O O Si Si Si O O Si O O O O O Si Si Si Si O O O Si O Si O O Si O Si O O O O O O O Si Si O O Si O Si Si O O Si O O O O O Si Hf Hf O Hf Hf O O O Hf O Hf O O O O O O O O O O O Hf Hf O O O O O O O O O O O Hf O O O Hf O Hf Hf O Hf O O Hf O Hf Hf O O Hf O O Hf O O Hf Hf O Hf O O O Hf O Hf O O Hf Ho O O Ho Ba O Ho O Ho O Ho O Ho Ba O O O O O", "tags": "0100100000001111101000011001101000111101010101101010101100100110000111101112121222122222222111221122211212211212121112121222111221112121111212211111111111111111111", "positions_angstrom": [[1.001, 0.464, 6.324], [9.912, 7.973, 14.502], [0.733, 9.462, 5.697], [10.414, 1.648, 5.982], [0.824, 7.587, 12.297], [9.079, 9.995, 8.661], [3.467, 5.588, 7.536], [7.79, 6.24, 5.336], [2.524, 7.428, 5.711], [0.857, 7.606, 7.649], [3.625, 1.691, 6.787], [9.263, 5.832, 5.918], [10.255, 1.366, 12.09], [4.434, 8.028, 10.562], [4.136, 1.006, 13.228], [8.753, 4.772, 12.551], [7.538, 6.844, 11.706], [1.061, 4.887, 7.885], [0.303, 9.689, 10.49], [0.24, 6.236, 8.278], [2.949, 3.075, 7.274], [9.174, 3.035, 8.015], [0.988, 7.881, 6.046], [7.542, 5.177, 11.563], [2.026, 3.982, 11.13], [4.939, 6.402, 5.387], [7.831, 2.153, 5.958], [0.802, 0.081, 11.741], [0.495, 6.475, 9.891], [4.55, 7.909, 7.468], [4.643, 1.387, 10.567], [6.599, 3.22, 8.015], [0.977, 0.293, 7.93], [2.572, 4.368, 8.148], [9.958, 2.407, 10.817], [10.493, 0.067, 9.14], [1.544, 6.793, 11.107], [7.368, 9.22, 10.597], [10.41, 6.859, 5.326], [7.253, 9.109, 13.287], [3.802, 6.824, 6.503], [8.374, 2.434, 10.373], [9.294, 2.764, 6.392], [7.76, 4.749, 9.909], [5.089, 1.95, 6.12], [6.918, 8.308, 11.944], [2.767, 4.036, 9.698], [7.906, 3.385, 8.992], [0.426, 3.667, 11.024], [3.947, 0.714, 8.021], [2.287, 0.511, 11.35], [9.305, 6.053, 7.543], [0.14, 1.584, 9.652], [6.349, 5.993, 7.498], [2.098, 5.431, 11.804], [3.531, 1.44, 11.831], [7.565, 9.588, 8.991], [6.233, 4.165, 5.561], [2.894, 7.57, 10.641], [6.339, 5.727, 5.891], [6.504, 0.295, 8.766], [4.903, 0.378, 9.264], [0.77, 8.336, 13.735], [2.498, 0.951, 5.876], [7.126, 8.416, 7.972], [6.422, 2.822, 6.428], [9.533, 4.225, 5.666], [1.946, 8.128, 14.778], [5.435, 7.065, 9.718], [2.865, 2.928, 12.011], [4.446, 9.455, 9.827], [5.906, 7.376, 8.203], [1.792, 3.018, 19.515], [8.773, 3.285, 19.421], [2.007, 4.085, 17.819], [8.841, 6.908, 23.245], [5.404, 7.857, 19.552], [1.837, 8.162, 21.661], [10.257, 2.179, 18.235], [1.84, 0.187, 21.856], [3.59, 9.574, 22.145], [5.339, 8.162, 21.663], [7.55, 2.542, 15.663], [0.093, 5.758, 23.669], [3.589, 2.951, 23.616], [8.84, 5.435, 21.859], [0.09, 8.198, 23.618], [5.338, 2.911, 21.66], [7.086, 2.95, 23.615], [7.089, 8.2, 23.621], [3.591, 0.511, 23.669], [9.505, 3.233, 15.21], [3.606, 3.786, 19.985], [3.733, 0.218, 16.42], [3.59, 4.323, 22.145], [0.09, 9.572, 22.147], [8.688, 4.163, 17.616], [10.103, 7.445, 18.17], [0.09, 2.949, 23.614], [7.089, 0.51, 23.674], [1.84, 2.912, 21.66], [7.354, 1.858, 19.224], [0.101, 4.047, 20.036], [3.59, 5.76, 23.672], [0.244, 5.646, 15.971], [8.839, 8.162, 21.663], [5.342, 0.186, 21.855], [3.38, 10.226, 18.34], [7.274, 4.626, 15.332], [5.339, 5.437, 21.856], [6.96, 0.788, 16.552], [7.089, 9.573, 22.149], [5.205, 3.656, 17.53], [1.841, 6.907, 23.243], [6.663, 0.147, 18.419], [10.212, 10.376, 16.097], [0.135, 0.112, 18.151], [8.839, 0.186, 21.86], [5.126, 6.246, 15.906], [5.34, 1.658, 23.243], [7.313, 7.084, 19.101], [8.84, 1.658, 23.245], [5.339, 6.908, 23.245], [7.088, 5.761, 23.669], [4.867, 1.14, 18.931], [0.924, 7.546, 16.692], [8.305, 1.134, 14.395], [0.09, 0.51, 23.67], [1.841, 1.659, 23.243], [10.344, 9.729, 19.948], [8.568, 9.748, 17.995], [0.252, 3.769, 16.73], [7.088, 4.324, 22.145], [1.626, 9.334, 17.657], [0.091, 4.323, 22.144], [4.904, 6.184, 18.617], [7.046, 4.257, 19.977], [7.83, 7.289, 15.907], [8.873, 8.302, 19.455], [1.842, 5.437, 21.853], [3.766, 5.261, 17.122], [3.586, 8.201, 23.615], [8.839, 2.912, 21.661], [5.443, 3.029, 19.421], [8.992, 5.78, 14.578], [1.979, 1.107, 18.93], [7.001, 9.41, 20.054], [3.757, 2.121, 15.492], [6.758, 1.287, 12.473], [5.325, 9.094, 17.909], [5.4, 4.761, 14.239], [6.142, 4.602, 12.127], [8.305, 9.394, 15.543], [5.225, 8.185, 11.981], [6.939, 5.844, 17.306], [0.748, 9.938, 13.226], [10.488, 1.356, 14.569], [4.487, 8.667, 15.164], [5.845, 2.603, 14.614], [3.567, 4.274, 15.31], [1.456, 2.4, 15.72], [3.774, 9.135, 19.989], [2.596, 6.847, 17.216]]}, "structure_after_r2SCAN": {"cell_angstrom": [10.5, 10.5, 29.0], "elements": "Si O O O O O O O O O Si Si O Si O O O O O Si O O Si Si Si O O Si O O O O O Si Si Si Si O O O Si O Si O O Si O Si O O O O O O O Si Si O O Si O Si Si O O Si O O O O O Si Hf Hf O Hf Hf O O O Hf O Hf O O O O O O O O O O O Hf Hf O O O O O O O O O O O Hf O O O Hf O Hf Hf O Hf O O Hf O Hf Hf O O Hf O O Hf O O Hf Hf O Hf O O O Hf O Hf O O Hf Ho O O Ho Ba O Ho O Ho O Ho O Ho Ba O O O O O", "tags": "0100100000001111101000011001101000111101010101101010101100100110000111101112121222122222222111221122211212211212121112121222111221112121111212211111111111111111111", "positions_angstrom": [[1.001, 0.464, 6.324], [10.149, 7.884, 14.489], [0.733, 9.462, 5.697], [10.414, 1.648, 5.982], [0.826, 7.577, 12.212], [9.079, 9.995, 8.661], [3.467, 5.588, 7.536], [7.79, 6.24, 5.336], [2.524, 7.428, 5.711], [0.857, 7.606, 7.649], [3.625, 1.691, 6.787], [9.263, 5.832, 5.918], [10.319, 1.308, 12.03], [4.468, 8.02, 10.57], [4.162, 0.9, 13.048], [8.842, 4.76, 12.471], [7.617, 6.82, 11.556], [1.061, 4.887, 7.885], [0.344, 9.658, 10.431], [0.24, 6.236, 8.278], [2.949, 3.075, 7.274], [9.174, 3.035, 8.015], [0.988, 7.881, 6.046], [7.61, 5.159, 11.518], [2.046, 3.969, 11.123], [4.939, 6.402, 5.387], [7.831, 2.153, 5.958], [0.88, 0.049, 11.664], [0.512, 6.46, 9.87], [4.55, 7.909, 7.468], [4.683, 1.446, 10.474], [6.599, 3.22, 8.015], [0.977, 0.293, 7.93], [2.572, 4.368, 8.148], [9.963, 2.394, 10.816], [10.488, 0.069, 9.131], [1.577, 6.773, 11.074], [7.389, 9.218, 10.586], [10.41, 6.859, 5.326], [7.357, 8.968, 13.276], [3.802, 6.824, 6.503], [8.373, 2.428, 10.367], [9.294, 2.764, 6.392], [7.81, 4.757, 9.857], [5.089, 1.95, 6.12], [6.988, 8.239, 11.913], [2.789, 4.039, 9.687], [7.906, 3.385, 8.992], [0.459, 3.633, 10.997], [3.947, 0.714, 8.021], [2.312, 0.551, 11.171], [9.305, 6.053, 7.543], [0.1, 1.588, 9.604], [6.349, 5.993, 7.498], [2.114, 5.418, 11.786], [3.558, 1.444, 11.7], [7.565, 9.588, 8.991], [6.233, 4.165, 5.561], [2.933, 7.549, 10.614], [6.339, 5.727, 5.891], [6.504, 0.295, 8.766], [4.915, 0.373, 9.248], [0.954, 8.286, 13.664], [2.498, 0.951, 5.876], [7.126, 8.416, 7.972], [6.422, 2.822, 6.428], [9.533, 4.225, 5.666], [2.217, 8.011, 14.574], [5.441, 7.052, 9.702], [2.904, 2.915, 11.984], [4.474, 9.459, 9.845], [5.906, 7.376, 8.203], [2.173, 2.818, 19.335], [9.191, 3.119, 19.258], [2.314, 3.885, 17.634], [9.249, 6.718, 23.046], [5.776, 7.702, 19.385], [2.245, 7.973, 21.462], [10.597, 1.99, 18.052], [2.248, -0.002, 21.656], [3.998, 9.385, 21.945], [5.748, 7.973, 21.464], [7.722, 2.316, 15.514], [0.501, 5.569, 23.47], [3.998, 2.762, 23.417], [9.248, 5.246, 21.66], [0.498, 8.008, 23.418], [5.746, 2.722, 21.46], [7.494, 2.761, 23.416], [7.497, 8.011, 23.421], [3.999, 0.322, 23.47], [9.686, 3.035, 15.167], [4.004, 3.607, 19.704], [4.095, 0.093, 16.217], [3.998, 4.134, 21.945], [0.498, 9.383, 21.948], [9.169, 4.167, 17.553], [10.502, 7.23, 17.998], [0.499, 2.76, 23.415], [7.497, 0.321, 23.475], [2.248, 2.723, 21.46], [7.761, 1.687, 19.011], [0.519, 3.865, 19.851], [3.999, 5.571, 23.473], [0.562, 5.481, 15.73], [9.247, 7.973, 21.464], [5.75, -0.003, 21.656], [3.763, 10.086, 18.142], [7.543, 4.404, 15.242], [5.747, 5.248, 21.657], [7.286, 0.53, 16.386], [7.498, 9.384, 21.95], [5.866, 3.619, 17.437], [2.25, 6.718, 23.044], [7.039, -0.03, 18.28], [10.479, 10.244, 15.926], [0.504, -0.075, 17.952], [9.247, -0.003, 21.661], [5.426, 5.986, 15.851], [5.749, 1.468, 23.044], [7.669, 6.908, 18.931], [9.248, 1.469, 23.045], [5.748, 6.718, 23.046], [7.496, 5.572, 23.47], [5.248, 0.983, 18.722], [1.297, 7.344, 16.519], [8.481, 0.986, 14.2], [0.499, 0.321, 23.471], [2.249, 1.47, 23.044], [10.715, 9.541, 19.726], [8.916, 9.51, 17.797], [0.541, 3.639, 16.563], [7.497, 4.134, 21.945], [2.006, 9.153, 17.418], [0.499, 4.134, 21.945], [5.217, 6.035, 18.522], [7.464, 4.083, 19.804], [8.055, 7.075, 15.781], [9.255, 8.084, 19.268], [2.251, 5.248, 21.654], [4.109, 4.984, 17.106], [3.994, 8.012, 23.416], [9.247, 2.723, 21.462], [5.88, 2.836, 19.277], [9.2, 5.653, 14.544], [2.333, 0.92, 18.714], [7.399, 9.231, 19.865], [3.833, 1.829, 15.094], [6.842, 1.059, 12.4], [5.69, 8.93, 17.72], [5.665, 4.552, 14.234], [6.209, 4.604, 12.068], [8.551, 9.2, 15.503], [5.293, 8.152, 11.965], [7.238, 5.561, 17.261], [0.938, 9.888, 13.133], [10.63, 1.224, 14.445], [4.81, 8.34, 15.177], [6.049, 2.377, 14.439], [3.924, 3.95, 15.333], [1.682, 2.266, 15.433], [4.154, 8.994, 19.786], [2.973, 6.602, 16.947]]}, "notes_on_the_results": {"known_limit": "Where our DFT code holds a lanthanide's 4f shell in the core, it uses pslibrary's PAW files with an added f projector. That projector was set by agreement with VASP, so a repeat in VASP isn't wholly independent. "}, "run_times": ["melt and quench of 2 cells with the learned potential PET-MAD, 64 runs (163 atoms): 2,783 to 5,676 s each on 4 vCPUs (AMD EPYC, Intel Xeon).", "r²SCAN relaxation in our DFT code, 128 runs (163 atoms): 131 to 1,271 s each on 16 vCPUs (AMD EPYC, Intel Xeon).", "HSE06 single point in our DFT code, 4 runs (163 atoms): 660 to 1,453 s each on 16 vCPUs (Intel Xeon)."]}